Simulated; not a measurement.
{"formula": "LiLa2IrO6", "space_group": "P2_1/c", "property": "Mössbauer parameters", "of": {"nucleus": "193Ir"}, "method": {"name": "r²SCAN", "program": "dft", "known_error": "These runs use the DFT code's usual PAW data, as the ground state did."}, "notes": ["The hyperfine field rests on the calculated magnetic order, leaves out its orbital and dipolar parts, which can be as large, and isn't given as a value. It has hardly been tested at this nucleus, and may be several times off.", "Spin–orbit coupling is left out, which can move the gradients at and beside Ir. In our tests it moved some heavy elements' by next to nothing, and Bi's in Bi₂Se₃ by over half.", "The gradients are those of the magnetic state, whose order, uneven filling of the orbitals or slight distortion can give a site a gradient or an asymmetry that the structure's symmetry forbids.", "The gradient at Ir depends on how its open d shell is filled, which spin–orbit coupling, left out here, can change. In our tests on four salts of Fe with nearly degenerate d orbitals, the splittings were mostly 1.6 to 3 times too large.", "The remaining notes are on the crystal's structure and ground state.", "The magnetic orders were compared without spin–orbit coupling, which is strong on Ir, and can change which is lowest.", "r²SCAN can choose the wrong magnetic order, or give one to a crystal that really has none."], "caution": "The crystal's structure or ground state is in some doubt; see the notes after the results.", "values": {"sites": {"Ir": {"isomer_shift_mm_per_s": 0.07, "quadrupole_splitting_mm_per_s": 3.58, "Vzz_1e21_V_per_m2": 23.1, "asymmetry": 0.22, "Vzz_axis": "at 18° to its shortest bond (to O)", "contact_hyperfine_field_T": null}}}, "structure": {"cell": {"a": 5.528, "b": 5.627, "c": 9.566, "beta": 124.04}, "sites": [["Li", "2a", 0, 0, 0], ["La", "4e", 0.2366, 0.0505, 0.7456], ["Ir", "2d", 0.5, 0, 0.5], ["O", "4e", 0.1663, 0.1993, 0.4558], ["O", "4e", 0.2679, 0.7203, 0.4592], ["O", "4e", 0.3325, 0.0171, 0.2541]], "relaxed_in": "r²SCAN", "starting_structure": "a measured one from the Crystallography Open Database"}, "ground_state": {"method": "r²SCAN", "program": "dft", "energy_above_hull_meV_per_atom": 0, "magnetic_order": "antiferromagnetic"}, "notes_on_the_results": {"notes": ["The parameters are for atoms at rest. Velocities are for the γ ray of 73 keV. The splitting has the sign of eQVzz, for the ground level's tabulated quadrupole moment Q of +751 mb (Stone, IAEA, INDC(NDS)-0833, 2021).", "At Ir the calculation gives a contact hyperfine field of size 61.2 T.", "By Löwdin's projections in the DFT code, Ir's d orbitals hold 6.79 electrons, and dxy + dx²−y² − (dxz + dyz)/2 − dz² is +0.45, with z along the axis of Vzz. These counts move charge from anions to cations, so they compare only between sites with like neighbours, and to about 0.03 electron. A positive imbalance makes Vzz more positive, but uneven p orbitals, which aren't counted, often outweigh it.", "The isomer shift is against Ir metal, from the density at the nucleus by a straight line that is fitted to the measured shifts of 7 sites. So few sites make the known error itself unsure, and five of them are complex ions, which we calculated in salts of our own choice.", "The remaining notes are on the crystal's structure and ground state.", "Without a U, the gap in r²SCAN of a compound with moments on an open d shell can be several times too narrow.", "By the formula's charges, its Ir has four 5d electrons, and in an octahedron spin–orbit coupling usually leaves such an ion with no moment (J = 0). So the real crystal may well have no moments on Ir, and no order of them. In our tests K₂OsBr₆ and Ba₂YIrO₆ kept their moments even with the coupling, though both are really non-magnetic (Warzanowski et al., doi:10.1103/PhysRevB.108.125120, 2023; and Hammerath et al., arXiv:1707.06027, 2017).", "We don't give the band gap with spin–orbit coupling, which is in doubt."]}, "run_times": {"this_property": ["r²SCAN single point with electric field gradients (40 atoms, 96 k-points, spin-polarised): 87 s on 16 vCPUs (Intel Xeon).", "r²SCAN single point (40 atoms, 96 k-points, spin-polarised): 95 s on 16 vCPUs (AMD EPYC).", "Together these used 49 vCPU-minutes."]}}